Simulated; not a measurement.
{"material": "amorphous SiO₂/largely crystalline HfO₂ with an oxide layer of 75% P and 25% Dy", "family": "dipole layers between amorphous silica and largely crystalline hafnia", "design": {"dopant": "Dy", "codopant": "P", "share": 75}, "added_cations_1e14_per_cm2": {"Dy": 1.81, "P": 5.44}, "method": "Learned potentials made this structure. NEP89 quenched the two films, and PET-MAD relaxed them, and then, with every mass set to 25 u, melted the middle of the stack at 5000 K, held it at 3200 K for 4.5 ps, cooled it to 1400 K in 9 ps and then to 100 K, and relaxed it. r²SCAN in our DFT code at 500 eV (PAW, Γ point, dipole correction) then relaxed it for up to 12 steps, towards 0.12 eV/Å. Atoms tagged 0 stayed where the potentials put them, and those tagged 2 moved as one body. The undoped stacks' and crystalline oxides' values were calculated beforehand in our DFT code, with the same PAW files. A threshold shift is the vacuum step of a blank, which is the same stack with a layer of HfO₂, less this stack's. The learned potential is poor for open 4f shells, so it melted Y in place of Dy, and only the DFT relaxation tells the two apart. There Dy is trivalent, with its 4f electrons held in the core, so their levels are left out of the gap. In trials with P alone, no chain of bonds joined the silica to the hafnia in 3 of 16 cells. The shift of such a cell is that of two separate faces with the oxide between them, and not of a bonded gate stack.", "check_against_measurements": "This method missed its check: for six elements, differences between mean shifts were 0.32 V off, where 0.25 was allowed and predicting no change gives 0.44. That supports a large change's direction, and not its size. The other quantities are unchecked. Measured with Dy alone, in other stacks: about −0.25 V from a 1 nm cap, of which an unknown share reached the interface (Van Elshocht et al., Journal of Vacuum Science and Technology B 27, 209, 2009). No measured shift was compared for P.", "limits": "There is no silicon channel, gate metal or fixed charge, and the layer was put at the interface by hand. The potentials have no explicit long-range electrostatics. PET-MAD's energies favour large dipoles more than r²SCAN's do, so it probably exaggerates differences between layers. The slab's free faces can set its gap. The melt's height is fixed by an assumed volume for each oxide, which the added thickness mostly repeats.", "note": "This is one small glass. Its step scatters from glass to glass by 0.6 to 1.2 V, depending on the layer, so only the mean of many is a prediction. A state's shares are as our DFT code divides it among the atoms, and another division would give other shares.", "caution": "Some of these results are doubtful; see the notes after them.", "zero_of_the_shifts": "The blank only adds HfO₂ to HfO₂, which should shift nothing, yet its vacuum step lies 0.26 ± 0.05 V from that of the stack with no layer, for an unknown cause. So the zero of these shifts is unsure by about that much, and those from the blank were mostly more negative than the measured ones.", "threshold_shift_of_all_cells_V": {"mean": -0.463, "standard_error": 0.103, "cells": 126, "mean_from_the_stack_with_no_layer": -0.189}, "r2SCAN": {"vacuum_step_hafnia_less_silica_eV": -1.346, "slab_gap_eV": 4.263, "highest_filled_state_shares": {"O": 0.95, "Si": 0.03, "Hf": 0.01, "P": 0.01, "Dy": 0.0}, "lowest_empty_state_shares": {"O": 0.39, "Si": 0.0, "Hf": 0.58, "P": 0.0, "Dy": 0.03}, "threshold_shift_V": -0.272, "largest_force_left_eV_per_angstrom": 1.046, "dopants": {"Dy": {"effective_coordination_number": 5.23, "oxygen_bond_angstrom": 2.275, "share_of_its_oxygens_on_Si": 0.15, "share_of_its_oxygens_on_Hf": 0.69}, "P": {"effective_coordination_number": 3.92, "oxygen_bond_angstrom": 1.541, "share_of_its_oxygens_on_Si": 0.09, "share_of_its_oxygens_on_Hf": 0.74}}, "Si_O_Si_bridges": 46, "oxygens_on_one_Si": 4, "O_O_bonds": 0}, "structure_from_the_learned_potentials": {"cell_angstrom": [10.5, 10.5, 30.0], "elements": "O O O O Si O Si O O O O O Si O O Si Si Si O Si Si O O O Si O Si O O Si O O O Si O O O O O Si Si O O Si O O O O O Si Si O O O O O O Si Si O Si O O O Si Si O O Si O O Si O O Hf Hf O O O O O O O O O Hf Hf O Hf O Hf Hf Hf Hf O O Hf O Hf O O O O O O O O Hf Hf O Hf Hf Hf O O O Hf O O O O O O Hf O Hf O O O O O O Hf Hf O O O Hf O O O O Hf Hf O P O O O O O O Dy P O P O O O P O O O P O O Dy O P O", "tags": "10110000110111101011100100001110110111110001000101110100000011100101001011211212112221121211122221221211121222221122222121121111121221211112221211111111111111111111111111", "positions_angstrom": [[2.578, 9.266, 11.94], [8.443, 6.073, 7.768], [6.176, 5.565, 12.237], [4.964, 10.116, 11.595], [9.724, 2.888, 8.249], [2.887, 0.908, 7.953], [4.263, 3.494, 6.921], [10.034, 6.24, 5.758], [1.018, 9.419, 9.841], [0.96, 0.804, 11.772], [4.219, 4.968, 6.254], [10.238, 6.682, 10.113], [3.702, 1.741, 9.121], [5.424, 5.58, 9.776], [1.24, 6.203, 12.322], [7.697, 0.242, 5.779], [2.055, 2.043, 11.856], [8.454, 5.959, 6.134], [5.556, 6.547, 14.54], [2.383, 5.131, 11.856], [4.952, 6.235, 13.045], [3.634, 6.554, 8.116], [2.22, 6.694, 5.952], [9.033, 2.498, 12.239], [1.938, 1.7, 6.867], [7.77, 4.581, 5.544], [6.352, 8.117, 6.038], [4.83, 7.526, 5.894], [7.97, 5.805, 10.232], [5.965, 0.275, 10.523], [7.016, 3.539, 10.692], [3.028, 2.708, 6.165], [8.926, 8.832, 8.96], [9.202, 5.749, 9.197], [8.655, 2.882, 7.062], [9.049, 2.113, 9.556], [4.121, 7.961, 10.164], [3.659, 5.244, 12.889], [2.995, 1.807, 10.572], [8.126, 2.354, 10.91], [7.491, 9.409, 8.422], [9.236, 10.458, 5.335], [0.541, 7.594, 7.852], [1.115, 9.689, 11.429], [6.641, 9.567, 5.306], [3.904, 3.24, 8.514], [10.012, 4.357, 8.884], [6.665, 9.567, 9.762], [6.643, 8.289, 7.621], [4.049, 6.424, 9.635], [6.634, 5.108, 10.749], [3.459, 6.591, 17.198], [7.672, 0.173, 7.413], [0.048, 8.606, 11.998], [0.144, 10.117, 7.62], [0.609, 8.67, 5.451], [5.844, 3.1, 6.75], [0.024, 8.908, 8.7], [0.727, 7.261, 6.252], [7.322, 1.73, 5.226], [10.335, 6.987, 11.733], [1.68, 3.645, 11.822], [2.893, 5.585, 10.403], [1.306, 0.767, 5.695], [0.179, 10.134, 5.99], [4.057, 8.781, 11.558], [0.671, 2.4, 7.668], [9.305, 6.37, 12.75], [3.73, 6.478, 6.518], [7.495, 7.1, 5.492], [5.15, 1.104, 9.398], [7.357, 3.101, 6.133], [6.281, 3.642, 19.23], [5.538, 6.692, 19.104], [7.28, 6.978, 24.345], [7.921, 2.656, 19.032], [8.812, 10.436, 14.822], [8.428, 1.728, 24.773], [9.244, 4.198, 19.262], [8.754, 3.479, 22.96], [5.11, 9.984, 18.564], [9.949, 8.649, 21.187], [3.178, 5.224, 24.771], [0.781, 3.475, 22.768], [0.742, 8.727, 24.726], [9.209, 10.386, 20.487], [2.523, 2.964, 17.845], [8.43, 8.726, 24.774], [4.514, 3.52, 20.402], [6.029, 3.48, 22.761], [0.266, 8.468, 17.84], [9.296, 2.207, 14.165], [0.43, 6.896, 20.722], [7.281, 3.478, 24.347], [3.184, 8.731, 24.77], [5.988, 8.729, 24.715], [4.62, 8.73, 23.24], [7.303, 2.374, 14.718], [9.872, 8.728, 23.251], [3.183, 1.728, 24.769], [2.117, 8.684, 16.787], [3.5, 3.478, 22.952], [3.124, 1.165, 17.896], [9.71, 6.726, 18.904], [10.176, 10.071, 18.86], [3.504, 6.978, 22.96], [3.994, 4.361, 18.468], [4.62, 1.73, 23.24], [7.284, 10.477, 24.347], [0.739, 1.729, 24.728], [9.871, 1.729, 23.252], [2.033, 3.476, 24.35], [5.709, 10.365, 20.381], [8.931, 8.892, 16.871], [8.753, 6.981, 22.955], [5.983, 5.229, 24.717], [2.033, 6.978, 24.351], [6.03, 6.976, 22.759], [0.782, 6.981, 22.766], [4.619, 5.365, 21.132], [3.503, 10.481, 22.953], [0.729, 3.061, 18.482], [1.796, 5.454, 20.214], [2.038, 10.478, 24.352], [7.825, 5.973, 20.272], [6.414, 7.307, 20.774], [5.903, 3.76, 16.299], [7.488, 0.95, 19.893], [4.904, 1.632, 21.037], [0.736, 5.232, 24.719], [1.53, 7.973, 19.392], [8.426, 5.231, 24.77], [4.617, 5.228, 23.242], [0.712, 3.57, 20.448], [5.987, 1.731, 24.714], [4.769, 8.6, 21.037], [10.08, 5.168, 21.245], [5.71, 5.317, 17.64], [7.367, 9.036, 20.529], [8.756, 10.478, 22.961], [0.782, 10.477, 22.771], [6.031, 10.477, 22.76], [4.213, 10.409, 16.822], [9.867, 5.231, 23.246], [2.412, 2.871, 15.737], [8.835, 9.019, 15.333], [4.587, 7.738, 12.642], [6.298, 7.043, 16.721], [5.031, 8.868, 15.569], [9.848, 3.941, 14.703], [7.795, 5.402, 17.795], [7.15, 1.094, 11.21], [0.074, 5.982, 14.474], [2.286, 7.149, 16.354], [7.717, 2.22, 17.138], [8.635, 5.615, 19.035], [2.631, 2.938, 20.153], [9.888, 1.821, 20.907], [7.392, 8.323, 14.862], [2.177, 1.675, 14.782], [2.773, 1.959, 13.338], [2.331, 6.837, 14.887], [0.893, 6.6, 16.853], [6.594, 2.406, 16.052], [9.915, 8.097, 14.815], [5.58, 1.275, 16.215], [3.387, 6.727, 19.525], [2.922, 0.45, 15.27], [6.041, 7.752, 15.43], [0.681, 1.439, 14.592]]}, "structure_after_r2SCAN": {"cell_angstrom": [10.5, 10.5, 30.0], "elements": "O O O O Si O Si O O O O O Si O O Si Si Si O Si Si O O O Si O Si O O Si O O O Si O O O O O Si Si O O Si O O O O O Si Si O O O O O O Si Si O Si O O O Si Si O O Si O O Si O O Hf Hf O O O O O O O O O Hf Hf O Hf O Hf Hf Hf Hf O O Hf O Hf O O O O O O O O Hf Hf O Hf Hf Hf O O O Hf O O O O O O Hf O Hf O O O O O O Hf Hf O O O Hf O O O O Hf Hf O P O O O O O O Dy P O P O O O P O O O P O O Dy O P O", "tags": "10110000110111101011100100001110110111110001000101110100000011100101001011211212112221121211122221221211121222221122222121121111121221211112221211111111111111111111111111", "positions_angstrom": [[2.538, 9.172, 12.002], [8.443, 6.073, 7.768], [6.169, 5.495, 12.26], [4.931, 10.017, 11.603], [9.724, 2.888, 8.249], [2.887, 0.908, 7.953], [4.263, 3.494, 6.921], [10.034, 6.24, 5.758], [1.013, 9.353, 9.867], [0.898, 0.7, 11.769], [4.219, 4.968, 6.254], [10.22, 6.663, 10.082], [3.663, 1.746, 9.142], [5.38, 5.519, 9.807], [1.233, 6.134, 12.29], [7.697, 0.242, 5.779], [1.968, 1.951, 11.884], [8.454, 5.959, 6.134], [5.39, 6.3, 14.621], [2.337, 5.032, 11.827], [4.906, 6.105, 13.052], [3.634, 6.554, 8.116], [2.22, 6.694, 5.952], [8.952, 2.386, 12.279], [1.938, 1.7, 6.867], [7.77, 4.581, 5.544], [6.352, 8.117, 6.038], [4.83, 7.526, 5.894], [7.924, 5.79, 10.198], [5.913, 0.221, 10.539], [7.012, 3.501, 10.694], [3.028, 2.708, 6.165], [8.926, 8.848, 8.972], [9.179, 5.733, 9.193], [8.655, 2.882, 7.062], [9.045, 2.108, 9.564], [4.04, 7.856, 10.23], [3.623, 5.122, 12.846], [2.914, 1.789, 10.582], [8.097, 2.296, 10.912], [7.491, 9.409, 8.422], [9.236, 10.458, 5.335], [0.541, 7.594, 7.852], [1.079, 9.586, 11.463], [6.641, 9.567, 5.306], [3.904, 3.24, 8.514], [10.012, 4.357, 8.884], [6.626, 9.551, 9.739], [6.643, 8.289, 7.621], [3.998, 6.344, 9.64], [6.62, 5.064, 10.754], [3.167, 6.116, 17.276], [7.672, 0.173, 7.413], [0.006, 8.498, 12.016], [0.144, 10.117, 7.62], [0.609, 8.67, 5.451], [5.844, 3.1, 6.75], [0.024, 8.908, 8.7], [0.727, 7.261, 6.252], [7.322, 1.73, 5.226], [10.323, 6.884, 11.705], [1.609, 3.561, 11.869], [2.841, 5.454, 10.361], [1.306, 0.767, 5.695], [0.179, 10.134, 5.99], [4.018, 8.685, 11.617], [0.671, 2.4, 7.668], [9.283, 6.118, 12.604], [3.73, 6.478, 6.518], [7.495, 7.1, 5.492], [5.092, 1.092, 9.454], [7.357, 3.101, 6.133], [6.066, 2.932, 19.721], [5.1, 6.135, 19.173], [6.704, 6.358, 24.42], [7.687, 2.029, 19.344], [8.685, 10.153, 14.72], [7.852, 1.109, 24.848], [8.8, 3.797, 19.116], [8.178, 2.86, 23.035], [4.597, 9.415, 18.592], [9.358, 8.007, 21.281], [2.602, 4.605, 24.845], [0.204, 2.856, 22.842], [0.165, 8.108, 24.8], [8.573, 9.733, 20.583], [2.178, 2.563, 17.962], [7.853, 8.107, 24.848], [4.246, 2.962, 20.49], [5.453, 2.861, 22.835], [-0.081, 7.998, 17.971], [9.072, 1.975, 14.209], [-0.138, 6.318, 20.776], [6.704, 2.859, 24.421], [2.608, 8.112, 24.844], [5.412, 8.11, 24.789], [4.044, 8.111, 23.314], [7.125, 2.052, 14.942], [9.296, 8.109, 23.326], [2.607, 1.109, 24.844], [1.858, 8.266, 16.928], [2.923, 2.859, 23.027], [2.783, 0.78, 17.915], [9.259, 6.283, 18.842], [9.684, 9.483, 19.052], [2.928, 6.359, 23.035], [3.738, 3.874, 18.557], [4.043, 1.111, 23.314], [6.707, 9.858, 24.421], [0.163, 1.11, 24.802], [9.295, 1.11, 23.327], [1.457, 2.857, 24.425], [5.158, 9.773, 20.426], [8.805, 8.636, 16.786], [8.176, 6.362, 23.03], [5.407, 4.61, 24.792], [1.457, 6.359, 24.425], [5.454, 6.357, 22.833], [0.206, 6.362, 22.841], [4.153, 4.822, 21.217], [2.927, 9.862, 23.028], [0.336, 2.555, 18.543], [1.296, 4.921, 20.255], [1.462, 9.858, 24.426], [7.454, 5.554, 20.276], [5.926, 6.668, 20.888], [5.631, 3.396, 16.478], [6.913, 0.251, 19.895], [4.328, 0.998, 21.125], [0.16, 4.613, 24.793], [1.076, 7.434, 19.558], [7.85, 4.612, 24.844], [4.041, 4.608, 23.316], [0.35, 3.084, 20.462], [5.411, 1.112, 24.788], [4.214, 7.938, 21.076], [9.576, 4.559, 21.304], [5.128, 5.164, 17.436], [6.813, 8.418, 20.686], [8.18, 9.859, 23.035], [0.206, 9.858, 22.845], [5.455, 9.858, 22.835], [3.906, 10.076, 16.837], [9.291, 4.612, 23.32], [2.182, 2.593, 15.821], [8.637, 8.751, 15.258], [4.578, 7.636, 12.697], [5.9, 7.025, 16.841], [4.682, 8.667, 15.421], [9.596, 3.707, 14.766], [7.19, 5.089, 17.8], [7.103, 1.047, 11.205], [-0.115, 5.688, 14.402], [2.001, 6.764, 16.438], [7.427, 1.808, 17.372], [8.145, 5.174, 18.962], [2.26, 2.494, 20.178], [9.164, 1.305, 20.842], [7.106, 8.183, 14.914], [1.963, 1.448, 14.806], [2.619, 1.816, 13.399], [2.105, 6.49, 14.97], [0.604, 6.206, 16.883], [6.369, 2.055, 16.267], [9.577, 7.729, 14.678], [5.333, 0.916, 16.358], [2.955, 6.217, 19.727], [2.641, 0.172, 15.258], [5.76, 7.61, 15.461], [0.469, 1.246, 14.556]]}, "notes_on_the_results": {"known_limit": "Where our DFT code holds a lanthanide's 4f shell in the core, it uses pslibrary's PAW files with an added f projector. That projector was set by agreement with VASP, so a repeat in VASP isn't wholly independent. "}, "run_times": ["melt and quench of 2 cells with the learned potential PET-MAD, 64 runs (170 atoms): 3,767 to 6,128 s each on 4 vCPUs (AMD EPYC).", "r²SCAN relaxation in our DFT code, 128 runs (170 atoms): 126 to 942 s each on 16 vCPUs (AMD EPYC, Intel Xeon).", "HSE06 single point in our DFT code, 4 runs (170 atoms): 458 to 932 s each on 16 vCPUs (AMD EPYC, Intel Xeon)."]}